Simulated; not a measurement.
{"property": "how strain changes a point defect's energies", "host": "hcp Ti", "formula": "Ti", "defect": "Zr on a site of Ti", "symbol": "Zr_Ti", "method": "Plane-wave PAW DFT, in a supercell of 96 sites with 6×6×4 k-points, Methfessel–Paxton smearing of 0.2 eV and the defect's own symmetry, at 0 K and without vibrations, dispersion or spin–orbit coupling. It started on that site and was rattled and relaxed, and no other site was searched. PBEsol relaxed the atoms to 0.005 eV/Å without strain, and to 0.01 at each strain of the series. r²SCAN and RPBE each moved the atoms again, without strain. Each method has its own lattice and elastic constants, and its cutoff's middle is 390 eV in PBEsol, 450 eV in r²SCAN and 390 eV in RPBE. Each relaxed cell was searched for lower electronic states of that symmetry. A strained one starts from the unstrained structure and magnetic order, so another form may come lower under strain. Dipoles come from the stress less the perfect supercell's, averaged over the defect's own symmetry.", "known_error": "On about 4×4×4 k-points the main method (PBEsol, or RPBE in Fe, Co and Ni) missed 63 measured volumes of solutes and vacancies in elemental metals by just over 25% of their mean size on average, with every clear sign right, which narrowly fails a mark that was set beforehand. It was worst in iron and for both vacancies that were checked, whose contractions came out about twice the measured ones. No compound was checked. The series' departures from straight lines depend on the k-mesh, and are unsure.", "definitions": "Strain and stress are positive in tension. The conventional cell's a lies along x and its b in the plane of x and y, and tensors are listed as xx, yy, zz, yz, xz and xy. The elastic dipole is minus the formation energy's slope in the strain, with the atoms' chemical potentials fixed. The relaxation volume is that energy's slope in the pressure, where 1 Å³ is 6.24 meV/GPa. It's the crystal's change of volume at a fixed number of sites. An atom's listed neighbours are only its nearest, and may leave out bonds that are over about a tenth longer. Under biaxial strain the crystal is a film on the named plane with a free face, and under uniaxial stress a bar along the named direction with free sides, both by linear elasticity.", "notes": ["In this host the slopes under biaxial strain or uniaxial stress may depend on the k-mesh. In three of eight repeats on a finer k-mesh in non-cubic metals, a single defect's slope under biaxial strain or uniaxial stress moved by 12 to 17%, while its volume held."], "host_crystal": {"space_group": "P6_3/mmc", "a_b_c_Å": {"PBEsol": [2.901, 2.901, 4.589], "r²SCAN": [2.935, 2.935, 4.637], "RPBE": [2.967, 2.967, 4.695]}, "volume_per_atom_Å3": {"PBEsol": 16.72, "r²SCAN": 17.3, "RPBE": 17.89}, "bulk_modulus_GPa": {"PBEsol": 120, "r²SCAN": 118, "RPBE": 106}, "elastic_constants_in_PBEsol_GPa": {"C11": 178, "C12": 95, "C13": 82, "C33": 201, "C44": 41, "C66": 41}}, "structure_in_PBEsol": {"point_group_within_0.04_Å": "-6m2", "in_words": "One Zr has 12 Ti at 2.90 to 2.95 Å, and lies on a site of Ti, which in the perfect crystal has 12 neighbours at a mean 2.87 Å.", "nearest_atoms_Å": ["Zr 0.00 0.00 0.00", "Ti 1.49 -0.86 2.33", "Ti 1.49 -0.86 -2.33", "Ti 0.00 1.72 2.33", "Ti -1.49 -0.86 2.33", "Ti 0.00 1.72 -2.33", "Ti -1.49 -0.86 -2.33", "Ti -1.46 2.56 0.00", "Ti -2.95 -0.01 0.00", "Ti 1.49 -2.55 0.00", "Ti 2.95 -0.01 0.00", "Ti -1.49 -2.55 0.00", "Ti 1.46 2.56 0.00"]}, "elastic_dipole_eV": {"PBEsol": [4.3, 4.3, 4.3, 0.0, 0.0, 0.0], "r²SCAN": [4.6, 4.6, 4.3, 0.0, 0.0, 0.0], "RPBE": [4.1, 4.1, 4.0, 0.0, 0.0, 0.0]}, "relaxation_volume_Å3": {"PBEsol": 5.8, "r²SCAN": 6.1, "RPBE": 6.2}, "slopes_of_the_formation_energy": {"meV_per_%_of_biaxial_strain": {"(0 0 1)": {"PBEsol": -51, "r²SCAN": -59, "RPBE": -52}}, "meV_per_%_of_strain_under_uniaxial_stress": {"[1 0 0]": {"PBEsol": -15, "r²SCAN": -18, "RPBE": -16}}}, "agreement_of_the_methods": "Each of the defect's volumes and slopes has 3 methods. Of the 3 that aren't close to zero, they agree on every sign, and their range is a median 14% of the largest size.", "series_in_PBEsol": {"hydrostatic_pressure": {"volume_change_%": [-1.5, 0.0, 1.5], "pressure_GPa": [1.85, 0.0, -1.74], "defect": {"change_in_formation_energy_meV": [66, 0, -64], "mean_distance_from_Zr_to_its_12_nearest_Ti_Å": [2.911, 2.925, 2.94]}}, "biaxial_strain_on_(0 0 1)": {"strain_%": [-2.0, -1.0, 0.0, 1.0, 2.0], "stress_GPa": [-4.26, -2.1, 0.0, 2.02, 3.93], "volume_change_per_unit_strain": 1.18, "defect": {"change_in_formation_energy_meV": [100, 50, 0, -51, -106], "mean_distance_from_Zr_to_its_12_nearest_Ti_Å": [2.899, 2.912, 2.925, 2.94, 2.958]}}, "uniaxial_stress_along_[1 0 0]": {"strain_%": [-1.0, 0.0, 1.0], "stress_GPa": [-1.24, 0.0, 1.11], "volume_change_per_unit_strain": 0.34, "defect": {"change_in_formation_energy_meV": [14, 0, -16], "mean_distance_from_Zr_to_its_12_nearest_Ti_Å": [2.922, 2.925, 2.93]}}}, "run_times": ["PBEsol relaxation, in the DFT code (96 atoms): 29 s on 32 vCPUs (AMD EPYC).", "PBEsol relaxation and search for lower states of the perfect supercell, in the DFT code (96 atoms): 93 s on 32 vCPUs (AMD EPYC).", "PBEsol relaxation and search for lower states, in the DFT code (96 atoms): 538 s on 32 vCPUs (AMD EPYC 9755).", "PBEsol relaxations and searches for lower states under strain of the perfect supercell, in the DFT code, 3 runs (96 atoms): 123 to 207 s each on 32 vCPUs (AMD EPYC).", "PBEsol relaxations and searches for lower states under strain, in the DFT code, 3 runs (96 atoms): 906 to 2,592 s each on 32 vCPUs (Intel Xeon).", "r²SCAN relaxation and search for lower states of the perfect supercell, in the DFT code (96 atoms): 90 s on 32 vCPUs (AMD EPYC).", "r²SCAN relaxation and search for lower states, in the DFT code (96 atoms): 721 s on 32 vCPUs (Intel Xeon).", "RPBE relaxation and search for lower states of the perfect supercell, in the DFT code (96 atoms): 54 s on 32 vCPUs (AMD EPYC).", "RPBE relaxation and search for lower states, in the DFT code (96 atoms): 586 s on 32 vCPUs (Intel Xeon)."]}